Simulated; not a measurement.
{"formula": "Rb3ZnBr5", "space_group": "Pnma", "property": "electronic permittivity and Born charges", "method": {"name": "HSE06 perturbation theory, with the ions held, on the structure from r²SCAN+rVV10", "program": "dft", "known_error": "In our tests of HSE06 on 19 crystals without moments, the electronic permittivity was typically 2% from the measured one, and at worst 35% too low."}, "notes": ["The indices and the reflectance, at normal incidence, hold well below the gap and above the vibrations, and the polarisability is by Clausius and Mossotti's relation. A single permittivity is a mean over directions, and the single index and the reflectance follow from the mean electronic permittivity. The principal indices are listed lowest first, and the birefringence is their spread.", "Tensors have x along a and y in the plane of a and b, and a Born tensor is that of the atom at its site's listed position, with a row for each direction of the field. An element's sites are numbered in the structure's order.", "The structure's stability wasn't tested in HSE06.", "The remaining notes are on the crystal's structure and ground state.", "The gap of a halide in r²SCAN+rVV10 is typically 25 to 35% too narrow, by our tests."], "values": {"electronic_permittivity": 2.77, "refractive_index": 1.67, "principal_refractive_indices": [1.661, 1.663, 1.671], "birefringence": 0.011, "reflectance_below_the_gap": 0.062, "electronic_polarisability_Å3_per_formula_unit": 27.3, "electronic_permittivity_tensor": [[2.76, 0, 0], [0, 2.79, 0], [0, 0, 2.77]], "born_charges_e": [{"site": "Rb1", "mean": 1.28, "tensor": [[1.35, 0, 0.04], [0, 1.21, 0], [0.01, 0, 1.26]]}, {"site": "Rb2", "mean": 1.22, "tensor": [[1.16, 0.09, -0.06], [0.04, 1.33, 0.05], [-0.08, 0.04, 1.18]]}, {"site": "Zn", "mean": 1.83, "tensor": [[1.72, 0, 0.03], [0, 1.93, 0], [0.06, 0, 1.85]]}, {"site": "Br1", "mean": -1.08, "tensor": [[-0.82, 0, 0.11], [0, -0.86, 0], [0.11, 0, -1.57]]}, {"site": "Br2", "mean": -1.21, "tensor": [[-1.28, 0, 0], [0, -1.2, 0], [-0.02, 0, -1.17]]}, {"site": "Br3", "mean": -1.08, "tensor": [[-1.32, 0, 0.3], [0, -0.93, 0], [0.29, 0, -0.98]]}, {"site": "Br4", "mean": -1.09, "tensor": [[-0.99, -0.3, -0.09], [-0.28, -1.41, -0.13], [-0.05, -0.16, -0.87]]}]}, "measured": ["Measured on Rb3ZnBr5 (phase not stated): refractive index 1.656 (at 589 nm)."], "structure": {"cell": {"a": 8.946, "b": 10.442, "c": 13.182}, "sites": [["Rb", "4c", 0.0844, 0.25, 0.0473], ["Rb", "8d", 0.0825, 0.0168, 0.3281], ["Zn", "4c", 0.1898, 0.25, 0.607], ["Br", "4c", 0.1339, 0.25, 0.7849], ["Br", "4c", 0.3299, 0.25, 0.2658], ["Br", "4c", 0.4614, 0.25, 0.9904], ["Br", "8d", 0.1874, 0.5547, 0.0632]], "relaxed_in": "r²SCAN+rVV10", "starting_structure": "a calculated one from the Materials Project"}, "ground_state": {"method": "r²SCAN+rVV10", "program": "dft", "energy_above_hull_meV_per_atom": 0, "magnetic_order": "none"}, "run_times": {"this_property": ["HSE06 single point (36 atoms, 4 k-points): 23 s on 16 vCPUs (AMD EPYC).", "HSE06 DFPT permittivity and Born charges with their ground state (36 atoms, 4 k-points, further k-points of its own for the field's response): 6.1 min on 32 vCPUs (Intel Xeon).", "Together these used 3.3 vCPU-hours."]}}